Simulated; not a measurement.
{"property": "core-level binding energies and their shifts (XPS)", "surface": "bare TiN(100)", "series": ["Core levels after adsorption of compounds of Co on bare TiN(100), changing the ligands", "Core levels after adsorption of CoCp(CO)2 on the metals, nitrides and oxides that meet in selective deposition, changing the surface"], "slab": "The slab was cut from the bulk crystal, with 4 atomic layers. The lowest 2 are held at the bulk's places. Here its cell has 52 Ti, 52 N, Co, 7 C, 5 H and 2 O in all, on 1.16 nm², which makes 0.86 of the added species per nm².", "definition": "A binding energy is the energy that takes one electron out of that atom's core shell, with the other electrons relaxed and the nuclei held, as in the main line of an X-ray photoelectron spectrum (XPS). It counts from the Fermi level. For a shift from a gas, the clean face's work function is added. A shift is this line less the other, so that a positive one is a higher binding energy. Its initial-state part is the change in the depth of the shell's Kohn–Sham level without a hole, and its final-state part is the rest, which is negative where the hole is better screened. Satellites, multiplets and vibrations are left out.", "method": "Plane-wave PAW DFT in VASP 6.6.1, in r²SCAN, RPBE and PBEsol, all on that one structure, with a cutoff of 450 eV, real-space projectors, Gaussian smearing of 0.15 eV, a Γ-centred 3×3 mesh, and the Coulomb kernel cut off across the vacuum. The PAW files are Ti_sv, N_GW, Co, C, H and O. Each energy is the difference of two self-consistent total energies, with and without the hole (ΔSCF). The hole is spherical and has no spin, and the rest of the core is frozen. The runs have no spin. The electron goes to the Fermi level. Our own classical correction, for a charge and its mirror image with the calculated dipole, takes out the repulsion of the hole's periodic images. Charges are Bader's, from critic2, and count the hole's own. They're only a rough guide to a shift, since a hole makes its atom's basin swell, and the border between two atoms of one element moves easily. So a species' gain of Bader electrons overstates what the hole draws from the slab, most of all where its atom is bonded to the surface. A bond here is a distance within about 0.4 Å of the sum of two covalent radii.", "scale": "The calculation gives only differences, so each functional is made to match one measured line of each element, which no shift depends on: Co 2p3/2 at 778.06 eV from the Fermi level in CoTe₂ (as given by Shelke et al., 2025); C 1s at 290.84 eV in CH4 gas (as given by Wang and Chong, 2025); O 1s at 539.9 eV in H2O gas (as given by Ozaki et al., 2016); Ti 2p3/2 at 453.8 eV from the Fermi level in titanium (as given by the X-Ray Data Booklet); N 1s at 405.52 eV in NH3 gas (as given by Jana and Herbert, 2023).", "known_errors": "Our lab check was on faces of metals, clean and with atoms or small molecules. r²SCAN missed 19 measured shifts of the substrate's own top atoms by 0.07 eV on average, or 20% of their mean size (RPBE by 0.06 eV and PBEsol by 0.06 eV), and by 0.1 at most, and had the right sign in 15 of the 15 of 0.2 eV or more. It missed 34 binding energies by 0.20 eV on average, or 0.05% (RPBE by 0.26 eV and PBEsol by 0.27 eV), and by 0.7 at most. In a change of those from one species or surface to another it missed by 0.29 eV, or 23% of the changes' mean size. That met our own marks. It had no case like this one, with such a species on this sort of substrate, so these values' errors may be larger. A transition metal's own line in a compound is less sure: r²SCAN missed 6 measured shifts of Ti, Cr, Fe and Co between gases by 0.45 eV on average, or 18% (HSE06 by 0.30 eV). The scale of Co and Ti is set in a metallic crystal, and carries over to other materials less well. On such scales r²SCAN's binding energies of gases were off from measurements by -0.1 to +0.1 eV for Sn, -1.2 to -0.3 eV for Ti, -1.1 to -0.3 eV for Cr, +0.3 to +0.4 eV for Fe and +0.2 to +0.9 eV for Co (at most 0.3%), and no other element was tested. A distance between such a line and another element's has that error too, and shifts between like compounds should be surer. On the molecules by which we chose the PAW files, r²SCAN's shifts differed on average from those of all-electron PySCF, whose whole core relaxes, by 0.04 eV for Co (5%; 2 molecules; 0.17 eV in the final-state part alone), 0.05 eV for C (1%; 10 molecules; 0.03 eV in the final-state part alone), 0.03 eV for O (2%; 8 molecules; 0.05 eV in the final-state part alone), 0.09 eV for Ti (3%; 3 molecules; 0.10 eV in the final-state part alone) and 0.04 eV for N (1%; 8 molecules; 0.02 eV in the final-state part alone). In tests on Al, Cu or Ru, a line moved by 0.02 eV on average and 0.07 at most with the holes twice as far apart, at the same coverage (6 holes, in PBEsol); by 0.01 eV on average and 0.02 at most with a finer k-mesh (6 holes, in PBEsol); by 0.04 eV on average and 0.14 at most with a cutoff of 600 eV and exact projectors (6 holes, in r²SCAN). At the top of a tall species the holes' distance moved one by 0.11 eV. No thicker slab of a metal was tested. No shift of a surface species from a free molecule was checked against measurements, and such a one also has the error of the face's vacuum level. The lines are for this coverage, and include the field of the species in the other cells. In three PBEsol tests outside metals, a quarter of the coverage moved a line by 0.14 to 0.37 eV, or 14 to 27% of the species' change to the vacuum level. A line also depends on its structure: bonds 0.02 Å shorter moved one molecule's Hf 4f by 0.22 eV.", "doubts_on_the_structure": ["It counts as whole, but has 4 Co–C bonds stretched by over 18%, and so has gone part of the way to a reaction."], "substrate": {"about": "Its own lines are of a hole in a supercell of 128 atoms of the bulk crystal, at the slab's calculated lattice. The scales' crystals have lattices of their own, so even a pure metal's line can differ a little from the one that sets its scale.", "binding_energy_eV": {"Ti 2p3/2": {"r²SCAN": 454.73, "RPBE": 454.75, "PBEsol": 454.76}, "N 1s": {"r²SCAN": 397.22, "RPBE": 397.22, "PBEsol": 397.43}}, "clean_face's_work_function_eV": {"r²SCAN": 2.71, "RPBE": 2.63, "PBEsol": 2.91}, "work_function_with_the_species_in_r²SCAN_eV": 3.92}, "lines": [{"line": "Co 2p3/2", "atom": "Co1", "which_is": "Co in CoCp(CO)2, bonded to 3 C and H, and to N of the surface", "atoms_like_it_with_itself": 1, "bond_lengths_ang": {"C": [1.73, 1.74, 2.28], "H": [1.8], "surface N": [1.93]}, "height_over_the_clean_face's_outermost_heavy_atom_ang": 1.8, "binding_energy_eV": {"r²SCAN": 779.26, "RPBE": 779.28, "PBEsol": 779.29}, "shifts": [{"from": "free CoCp(CO)2's Co bonded to 7 C", "eV": {"r²SCAN": -4.51, "RPBE": -4.43, "PBEsol": -4.23}, "initial-state_part_in_r²SCAN_eV": -1.59, "final-state_part_in_r²SCAN_eV": -2.92}], "in_r²SCAN": {"bader_charge_without_and_with_the_hole_e": [0.36, 0.3], "species'_gain_of_bader_electrons_with_the_hole": 0.8, "correction_for_the_hole's_images_already_included_eV": -0.01}}, {"line": "C 1s", "atom": "C2", "which_is": "C in CoCp(CO)2, bonded to H and 2 C, and to Ti of the surface", "atoms_like_it_with_itself": 2, "bond_lengths_ang": {"H": [1.09], "C": [1.41, 1.43], "surface Ti": [2.63]}, "height_over_the_clean_face's_outermost_heavy_atom_ang": 2.4, "binding_energy_eV": {"r²SCAN": 284.34, "RPBE": 284.29, "PBEsol": 284.35}, "shifts": [{"from": "free CoCp(CO)2's C bonded to H, 2 C and Co", "eV": {"r²SCAN": -3.86, "RPBE": -3.89, "PBEsol": -3.76}, "initial-state_part_in_r²SCAN_eV": -1.73, "final-state_part_in_r²SCAN_eV": -2.13}], "in_r²SCAN": {"bader_charge_without_and_with_the_hole_e": [-0.2, -1.32], "species'_gain_of_bader_electrons_with_the_hole": 0.6, "correction_for_the_hole's_images_already_included_eV": -0.03}}, {"line": "O 1s", "atom": "O3", "which_is": "O in CoCp(CO)2, bonded to C", "atoms_like_it_with_itself": 2, "bond_lengths_ang": {"C": [1.16]}, "height_over_the_clean_face's_outermost_heavy_atom_ang": 3.1, "binding_energy_eV": {"r²SCAN": 532.4, "RPBE": 532.35, "PBEsol": 532.43}, "shifts": [{"from": "free CoCp(CO)2's O bonded to C", "eV": {"r²SCAN": -3.91, "RPBE": -3.89, "PBEsol": -3.75}, "initial-state_part_in_r²SCAN_eV": -1.29, "final-state_part_in_r²SCAN_eV": -2.62}], "in_r²SCAN": {"bader_charge_without_and_with_the_hole_e": [-1.18, -0.76], "species'_gain_of_bader_electrons_with_the_hole": 0.8, "correction_for_the_hole's_images_already_included_eV": -0.02}}, {"line": "C 1s", "atom": "C4", "which_is": "C in CoCp(CO)2, bonded to O and Co, and to Ti of the surface", "atoms_like_it_with_itself": 2, "bond_lengths_ang": {"O": [1.16], "Co": [1.74], "surface Ti": [2.63]}, "height_over_the_clean_face's_outermost_heavy_atom_ang": 2.5, "binding_energy_eV": {"r²SCAN": 286.0, "RPBE": 285.84, "PBEsol": 286.06}, "shifts": [{"from": "free CoCp(CO)2's C bonded to O and Co", "eV": {"r²SCAN": -4.11, "RPBE": -4.08, "PBEsol": -3.9}, "initial-state_part_in_r²SCAN_eV": -1.3, "final-state_part_in_r²SCAN_eV": -2.81}], "in_r²SCAN": {"bader_charge_without_and_with_the_hole_e": [0.75, 0.07], "species'_gain_of_bader_electrons_with_the_hole": 0.88, "correction_for_the_hole's_images_already_included_eV": 0.0}}, {"line": "C 1s", "atom": "C5", "which_is": "C in CoCp(CO)2, bonded to H, 2 C and Co", "atoms_like_it_with_itself": 1, "bond_lengths_ang": {"H": [1.12], "C": [1.42, 1.43], "Co": [2.28]}, "height_over_the_clean_face's_outermost_heavy_atom_ang": 2.6, "binding_energy_eV": {"r²SCAN": 284.49, "RPBE": 284.44, "PBEsol": 284.53}, "shifts": [{"from": "free CoCp(CO)2's C bonded to H, 2 C and Co", "eV": {"r²SCAN": -3.71, "RPBE": -3.73, "PBEsol": -3.57}, "initial-state_part_in_r²SCAN_eV": -1.39, "final-state_part_in_r²SCAN_eV": -2.32}], "in_r²SCAN": {"bader_charge_without_and_with_the_hole_e": [-0.18, -1.25], "species'_gain_of_bader_electrons_with_the_hole": 0.64, "correction_for_the_hole's_images_already_included_eV": -0.03}}, {"line": "C 1s", "atom": "C6", "which_is": "C in CoCp(CO)2, bonded to H and 2 C", "atoms_like_it_with_itself": 2, "bond_lengths_ang": {"H": [1.08], "C": [1.4, 1.43]}, "height_over_the_clean_face's_outermost_heavy_atom_ang": 2.6, "binding_energy_eV": {"r²SCAN": 284.34, "RPBE": 284.28, "PBEsol": 284.35}, "shifts": [{"from": "free CoCp(CO)2's C bonded to H, 2 C and Co", "eV": {"r²SCAN": -3.85, "RPBE": -3.9, "PBEsol": -3.76}, "initial-state_part_in_r²SCAN_eV": -1.63, "final-state_part_in_r²SCAN_eV": -2.22}], "in_r²SCAN": {"bader_charge_without_and_with_the_hole_e": [-0.11, -1.22], "species'_gain_of_bader_electrons_with_the_hole": 0.63, "range_of_the_like_atoms'_initial-state_shifts_from_this_one_eV": [0.0, 0.05], "correction_for_the_hole's_images_already_included_eV": -0.03}}, {"line": "Ti 2p3/2", "atom": "Ti7", "which_is": "surface Ti bonded to 5 N, and to C of the species", "atoms_like_it_with_itself": 4, "bond_lengths_ang": {"N": [2.05, 2.1, 2.13, 2.13, 2.13], "species C": [2.63]}, "height_over_the_clean_face's_outermost_heavy_atom_ang": -0.1, "binding_energy_eV": {"r²SCAN": 454.91, "RPBE": 454.89, "PBEsol": 454.89}, "shifts": [{"from": "the substrate's own line", "eV": {"r²SCAN": 0.18, "RPBE": 0.14, "PBEsol": 0.13}, "initial-state_part_in_r²SCAN_eV": 0.27, "final-state_part_in_r²SCAN_eV": -0.09}], "in_r²SCAN": {"bader_charge_without_and_with_the_hole_e": [1.84, 1.47], "correction_for_the_hole's_images_already_included_eV": 0.0}}, {"line": "N 1s", "atom": "N8", "which_is": "surface N bonded to 5 Ti, and to Co of the species", "atoms_like_it_with_itself": 1, "bond_lengths_ang": {"Ti": [2.04, 2.13, 2.13, 2.15, 2.16], "species Co": [1.93]}, "height_over_the_clean_face's_outermost_heavy_atom_ang": -0.1, "binding_energy_eV": {"r²SCAN": 397.27, "RPBE": 397.3, "PBEsol": 397.52}, "shifts": [{"from": "the substrate's own line", "eV": {"r²SCAN": 0.05, "RPBE": 0.08, "PBEsol": 0.08}, "initial-state_part_in_r²SCAN_eV": 0.1, "final-state_part_in_r²SCAN_eV": -0.05}], "in_r²SCAN": {"bader_charge_without_and_with_the_hole_e": [-1.69, -1.44], "correction_for_the_hole's_images_already_included_eV": 0.0}}], "agreement_of_the_functionals": {"shifts_whose_sign_they_agree_on": 7, "shifts_whose_sign_they_disagree_on": 0, "other_shifts_within_0.1_eV_of_zero_in_one_or_more": 1, "their_mean_span": "0.14 eV, or 5% of the shifts' mean size"}, "clean_face's_top_atoms'_binding_energies_in_r²SCAN_eV": ["N bonded to 5 Ti, 0.0 Å deep: 396.83", "Ti bonded to 5 N, 0.2 Å deep: 454.80", "N bonded to 6 Ti, 2.2 Å deep: 397.44", "Ti bonded to 6 N, 2.2 Å deep: 454.55"], "structure": {"about": "In Å, with z along the outward normal. The atoms with lines are numbered, and the rest of the species and the slab's nearest atoms follow.", "cell_ang": [[10.77, 0.0, 0.0], [0.0, 10.77, 0.0], [0.0, 0.0, 20.0]], "atoms": ["Co1 0.00 0.00 0.00", "C2 -4.05 1.67 0.63", "O3 0.06 -2.56 1.35", "C4 0.00 -1.59 0.71", "C5 -1.84 1.08 0.81", "C6 -1.92 2.50 0.79", "Ti7 -4.74 1.32 -1.88", "N8 -0.22 0.09 -1.91", "C -3.27 2.87 0.67", "C -3.17 0.58 0.73", "H -3.66 3.87 0.77", "H -5.13 1.63 0.74", "H -3.46 -0.45 0.86", "H -1.04 0.53 1.37", "H -1.09 3.17 0.95", "C 1.33 0.87 0.69", "O 2.19 1.40 1.27", "Ti -0.21 0.08 -3.95", "N -4.76 1.32 -3.93", "N -2.68 1.73 -1.96", "Ti -2.30 -0.32 -1.87", "Ti -0.63 2.17 -1.88", "N -6.83 0.90 -1.80", "N -5.18 3.40 -1.83", "N -4.35 -0.77 -1.84", "Ti 0.21 -2.02 -1.88", "Ti 1.90 0.49 -1.88", "Ti -3.10 3.77 -1.89", "N -2.27 -0.34 -3.92", "N -0.61 2.15 -3.92", "N 0.21 -1.99 -3.92", "N 1.87 0.49 -3.92", "Ti -5.16 3.38 -3.95", "Ti -4.34 -0.74 -3.96", "N -1.02 4.23 -1.82", "Ti -2.68 1.73 -3.98", "Ti -6.82 0.91 -3.96", "Ti -7.24 2.98 -1.95", "Ti -6.41 -1.17 -1.95", "N -9.31 2.59 -1.85", "N -1.88 -2.42 -1.83"]}, "run_times": ["the ground state of a slab in VASP, in PBEsol and then RPBE and then r²SCAN (119 atoms): 2,022 s on 16 vCPUs (AMD EPYC).", "a core hole of a slab in VASP, in PBEsol and then RPBE and then r²SCAN, 8 runs (119 atoms): 2,274 to 4,552 s each on 16 vCPUs (AMD EPYC, Intel Xeon)."]}